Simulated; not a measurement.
{"formula": "Mn2Ga2S5", "space_group": "P-3m1", "property": "shifts of the vibrations at Γ with pressure", "method": {"name": "harmonic modes at Γ, from force constants by displacements in r²SCAN+rVV10, in cells with 2% less and more volume, with the shape and atoms relaxed, in the same magnetic order", "program": "The DFT code, with our own scripts for the modes and their slopes", "known_error": "We haven't tested a magnet's slopes against measurement, but in 14 insulators without moments, half of 62 measured slopes, all under 10 cm⁻¹ per GPa, were met within 0.4."}, "notes": ["A Grüneisen parameter is −d ln ν/d ln V, and a slope is that times the frequency over the bulk modulus, both at zero pressure and 0 K.", "Under 50 cm⁻¹ neither a Grüneisen parameter nor a slope counts as a value, since a small error in the forces can change them much.", "In our tests, two codes' Grüneisen parameters differed by up to 0.15 for lines above 170 cm⁻¹, and mostly by up to 0.4 for those from 90 to 150, and none under 90 was compared. For a line near 90 cm⁻¹ that pressure softens fast, they were −5.9 and −4.4.", "Polar modes are taken at their transverse frequencies.", "The magnetic order lowers the symmetry, and so splits some lines. Their means are given.", "The remaining notes are on the crystal's structure and ground state.", "Without a U, the gap in r²SCAN+rVV10 of a compound with moments on an open d shell can be several times too narrow.", "r²SCAN+rVV10 can choose the wrong magnetic order, or give one to a crystal that really has none."], "caution": "The crystal's structure or ground state is in some doubt; see the notes after the results.", "values": {"highest_mode_slope_cm-1_per_GPa": 5.0, "highest_mode_gruneisen_parameter": 0.49, "least_gruneisen_parameter_of_modes_from_50_cm-1": -0.9, "modes": [{"frequency_cm-1": 40, "symmetry": "Eg", "allowed_in": "Raman", "gruneisen_parameter": null, "slope_cm-1_per_GPa": null, "kinetic_energy_and_motion": "Ga 66%, S 31%"}, {"frequency_cm-1": 51, "symmetry": "Eu", "allowed_in": "infrared", "gruneisen_parameter": -0.9, "slope_cm-1_per_GPa": -1.1, "kinetic_energy_and_motion": "Ga 36%, S 33%, Mn 32%"}, {"frequency_cm-1": 78, "symmetry": "Eg", "allowed_in": "Raman", "gruneisen_parameter": 0.5, "slope_cm-1_per_GPa": 0.9, "kinetic_energy_and_motion": "Mn 61%, S 34%"}, {"frequency_cm-1": 87, "symmetry": "A1g", "allowed_in": "Raman", "gruneisen_parameter": 3.0, "slope_cm-1_per_GPa": 6.0, "kinetic_energy_and_motion": "Ga 49%, S 40%"}, {"frequency_cm-1": 157, "symmetry": "Eu", "allowed_in": "infrared", "gruneisen_parameter": 1.7, "slope_cm-1_per_GPa": 6.0, "kinetic_energy_and_motion": "S 96%"}, {"frequency_cm-1": 160, "symmetry": "A2u", "allowed_in": "infrared", "gruneisen_parameter": 0.5, "slope_cm-1_per_GPa": 1.7, "kinetic_energy_and_motion": "Mn 51%, S 32%, Ga 17%"}, {"frequency_cm-1": 208, "symmetry": "A1g", "allowed_in": "Raman", "gruneisen_parameter": 0.59, "slope_cm-1_per_GPa": 2.8, "kinetic_energy_and_motion": "Mn 85%"}, {"frequency_cm-1": 209, "symmetry": "Eg", "allowed_in": "Raman", "gruneisen_parameter": 0.74, "slope_cm-1_per_GPa": 3.5, "kinetic_energy_and_motion": "S 63%, Mn 36%"}, {"frequency_cm-1": 210, "symmetry": "Eu", "allowed_in": "infrared", "gruneisen_parameter": 0.83, "slope_cm-1_per_GPa": 4.0, "kinetic_energy_and_motion": "S 62%, Mn 38%"}, {"frequency_cm-1": 272, "symmetry": "A2u", "allowed_in": "infrared", "gruneisen_parameter": 0.41, "slope_cm-1_per_GPa": 2.6, "kinetic_energy_and_motion": "S 80%, Mn 16%"}, {"frequency_cm-1": 279, "symmetry": "Eu", "allowed_in": "infrared", "gruneisen_parameter": 0.89, "slope_cm-1_per_GPa": 5.7, "kinetic_energy_and_motion": "S 70%, Ga 30%; stretches Ga–S"}, {"frequency_cm-1": 280, "symmetry": "Eg", "allowed_in": "Raman", "gruneisen_parameter": 0.99, "slope_cm-1_per_GPa": 6.3, "kinetic_energy_and_motion": "S 71%, Ga 29%; stretches Ga–S"}, {"frequency_cm-1": 305, "symmetry": "A2u", "allowed_in": "infrared", "gruneisen_parameter": 0.44, "slope_cm-1_per_GPa": 3.0, "kinetic_energy_and_motion": "S 74%, Ga 19%"}, {"frequency_cm-1": 310, "symmetry": "A1g", "allowed_in": "Raman", "gruneisen_parameter": 0.72, "slope_cm-1_per_GPa": 5.1, "kinetic_energy_and_motion": "S 80%, Ga 17%"}, {"frequency_cm-1": 428, "symmetry": "A2u", "allowed_in": "infrared", "gruneisen_parameter": 0.42, "slope_cm-1_per_GPa": 4.1, "kinetic_energy_and_motion": "S 74%, Ga 26%; stretches Ga–S"}, {"frequency_cm-1": 447, "symmetry": "A1g", "allowed_in": "Raman", "gruneisen_parameter": 0.49, "slope_cm-1_per_GPa": 5.0, "kinetic_energy_and_motion": "S 70%, Ga 28%; stretches Ga–S"}], "bulk_modulus_GPa": 44, "percent_change_of_axes_for_1_percent_of_volume": {"a": 0.21, "c": 0.59}}, "structure": {"cell": {"a": 3.671, "c": 15.217}, "sites": [["Mn", "2d", "1/3", "2/3", 0.0985], ["Ga", "2d", "1/3", "2/3", 0.6698], ["S", "1a", 0, 0, 0], ["S", "2d", "1/3", "2/3", 0.3958], ["S", "2d", "1/3", "2/3", 0.8136]], "relaxed_in": "r²SCAN+rVV10", "starting_structure": "a calculated one from the Materials Project"}, "ground_state": {"method": "r²SCAN+rVV10", "program": "dft", "energy_above_hull_meV_per_atom": 14, "magnetic_order": "antiferromagnetic"}, "notes_on_the_results": {"notes": ["A separate calculation of its harmonic spectrum, by frozen waves, found no imaginary mode at its own wavevectors.", "The remaining notes are on the crystal's structure and ground state.", "In its magnetic order, a distortion shifts atoms by up to 0.03 Å, which is averaged out in the structure that is given."]}, "run_times": {"this_property": ["r²SCAN+rVV10 relaxation in a fixed cell, 9 runs (18 atoms, 100 k-points, spin-polarised): from 12 s (1 step) to 30 s (5 steps) on 16 vCPUs (AMD EPYC), summing to 3.5 min.", "r²SCAN+rVV10 finite-difference Γ-point phonons with their ground state, 4 runs (18 atoms, spin-polarised): from 4.4 min (75 k-points) to 20 min (320 k-points) on 16 vCPUs (AMD EPYC), summing to 53 min.", "Together these used 15 vCPU-hours."]}}